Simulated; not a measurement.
{"material": "amorphous SiO₂/largely crystalline HfO₂ with an oxide layer of 75% V and 25% Tc", "family": "dipole layers between amorphous silica and largely crystalline hafnia", "design": {"dopant": "Tc", "codopant": "V", "share": 75}, "added_cations_1e14_per_cm2": {"Tc": 1.81, "V": 5.44}, "method": "Learned potentials made this structure. NEP89 quenched the two films, and PET-MAD relaxed them, and then, with every mass set to 25 u, melted the middle of the stack at 5000 K, held it at 3200 K for 4.5 ps, cooled it to 1400 K in 9 ps and then to 100 K, and relaxed it. r²SCAN at 500 eV (PAW, Γ point, dipole correction) then relaxed it for up to 12 steps, towards 0.12 eV/Å. Atoms tagged 0 stayed where the potentials put them, and those tagged 2 moved as one body. The undoped stacks' and crystalline oxides' values were calculated beforehand in the DFT code, with the same PAW files. A threshold shift is the vacuum step of a blank, which is the same stack with a layer of HfO₂, less this stack's. In trials with Tc alone, no chain of bonds joined the silica to the hafnia in 8 of 11 cells. The shift of such a cell is that of two separate faces with the oxide between them, and not of a bonded gate stack.", "check_against_measurements": "This method missed its check: for six elements, differences between mean shifts were 0.32 V off, where 0.25 was allowed and predicting no change gives 0.44. That supports a large change's direction, and not its size. The other quantities are unchecked. No measured shift was compared for Tc. No measured shift was compared for V.", "limits": "There is no silicon channel, gate metal or fixed charge, and the layer was put at the interface by hand. The potentials have no explicit long-range electrostatics. PET-MAD's energies favour large dipoles more than r²SCAN's do, so it probably exaggerates differences between layers. The slab's free faces can set its gap. The melt's height is fixed by an assumed volume for each oxide, which the added thickness mostly repeats.", "note": "This is one small glass. Its step scatters from glass to glass by 0.6 to 1.2 V, depending on the layer, so only the mean of many is a prediction. A state's shares are as the DFT code divides it among the atoms, and another division would give other shares.", "zero_of_the_shifts": "The blank only adds HfO₂ to HfO₂, which should shift nothing, yet its vacuum step lies 0.26 ± 0.05 V from that of the stack with no layer, for an unknown cause. So the zero of these shifts is unsure by about that much, and those from the blank were mostly more negative than the measured ones. This layer's mean shift is negative from the blank and positive from the stack with no layer, so the calculation doesn't show which way it moves a threshold.", "r2SCAN": {"vacuum_step_hafnia_less_silica_eV": -1.035, "slab_gap_eV": 1.62, "highest_filled_state_shares": {"Si": 0.0, "O": 0.95, "Hf": 0.05, "Tc": 0.0, "V": 0.0}, "lowest_empty_state_shares": {"Si": 0.01, "O": 0.45, "Hf": 0.0, "Tc": 0.45, "V": 0.09}, "threshold_shift_V": -0.658, "largest_force_left_eV_per_angstrom": 0.087, "dopants": {"Tc": {"effective_coordination_number": 4.11, "oxygen_bond_angstrom": 1.751, "share_of_its_oxygens_on_Si": 0.12, "share_of_its_oxygens_on_Hf": 0.25}, "V": {"effective_coordination_number": 3.66, "oxygen_bond_angstrom": 1.704, "share_of_its_oxygens_on_Si": 0.27, "share_of_its_oxygens_on_Hf": 0.41}}, "Si_O_Si_bridges": 42, "oxygens_on_one_Si": 12, "O_O_bonds": 0}, "structure_from_the_learned_potentials": {"cell_angstrom": [10.5, 10.5, 31.0], "elements": "Si O O O O O Si O O O O O Si Si O Si O O O Si O O O Si O Si Si Si O O Si Si O Si Si Si O O O Si Si O Si O O Si O O O O O Si O Si O O O O Si O Si O Si O O O O O O O O O O O O O O O Hf Hf O O O O O Hf Hf Hf Hf O O O O O O O Hf O Hf Hf O Hf O Hf Hf O O O O O Hf O O O O O O Hf O O O Hf O O Hf Hf O Hf O O Hf O Hf Hf O Hf O O O O O O Hf Hf O O O O O O O O O Tc O O O O O O Tc O O O V O V V V O V V O O", "tags": "110111110011111110000100100001110110001000001000001010101010001011100111111222121221212111212211212222212221112112122112121111122212212211122211111111111111111111111111111111", "positions_angstrom": [[0.7, 1.88, 11.7], [1.24, 3.377, 11.973], [5.498, 1.942, 7.954], [8.754, 7.512, 11.482], [8.788, 0.665, 14.969], [3.71, 7.289, 10.346], [2.448, 6.621, 9.611], [6.74, 8.226, 17.893], [8.62, 5.064, 6.855], [3.021, 6.167, 8.161], [10.348, 1.378, 12.966], [9.943, 5.12, 11.14], [4.785, 8.43, 10.674], [5.38, 0.932, 13.765], [8.532, 3.12, 13.133], [8.761, 8.332, 12.892], [0.408, 4.223, 17.579], [2.45, 4.68, 5.952], [6.457, 4.384, 8.183], [3.416, 8.642, 6.416], [3.221, 0.674, 7.594], [8.294, 5.972, 9.34], [1.993, 8.897, 7.212], [6.089, 3.212, 7.132], [5.674, 3.807, 13.176], [8.752, 9.887, 7.477], [2.376, 6.126, 6.646], [6.188, 8.374, 7.966], [5.011, 3.895, 6.129], [3.854, 1.763, 10.07], [0.944, 4.936, 11.709], [3.496, 0.729, 11.255], [9.232, 0.253, 6.177], [8.64, 6.016, 10.895], [7.45, 4.791, 18.111], [0.744, 7.982, 7.738], [3.233, 3.182, 7.947], [9.786, 8.64, 7.649], [1.146, 7.573, 9.28], [7.53, 5.58, 7.97], [8.826, 3.444, 6.756], [0.48, 1.343, 7.795], [0.002, 1.269, 6.235], [3.533, 9.895, 5.385], [1.977, 5.426, 10.573], [3.462, 3.5, 6.348], [7.404, 2.807, 6.284], [4.726, 8.61, 7.349], [8.807, 0.345, 8.796], [3.287, 2.171, 5.441], [6.827, 1.448, 13.229], [3.953, 1.818, 8.496], [1.92, 0.831, 11.536], [2.821, 0.724, 5.988], [1.961, 2.573, 16.137], [9.991, 2.781, 5.828], [4.324, 1.101, 12.561], [9.069, 2.975, 8.298], [5.904, 8.361, 13.644], [6.768, 6.92, 7.548], [9.789, 1.638, 8.855], [0.836, 6.633, 6.808], [0.725, 6.901, 14.192], [7.237, 9.408, 7.303], [3.917, 9.782, 10.714], [10.309, 1.878, 10.346], [1.064, 5.811, 13.056], [3.229, 7.18, 5.734], [1.272, 0.677, 5.474], [7.424, 5.294, 11.734], [4.728, 1.723, 15.016], [5.989, 8.502, 9.577], [0.109, 3.378, 20.807], [0.725, 8.545, 20.928], [8.974, 1.443, 21.906], [10.114, 5.308, 25.566], [2.057, 5.314, 25.605], [7.625, 3.566, 23.797], [5.927, 1.97, 18.505], [0.909, 0.059, 25.186], [4.058, 6.939, 19.7], [10.151, 3.558, 23.608], [2.058, 8.808, 25.605], [8.86, 5.338, 21.973], [4.858, 5.32, 25.547], [10.474, 10.408, 21.448], [3.489, 8.813, 24.07], [5.103, 3.564, 21.541], [8.693, 3.495, 21.07], [3.688, 8.708, 21.925], [4.86, 1.82, 25.548], [1.65, 0.397, 17.487], [10.151, 7.06, 23.609], [4.9, 7.065, 23.588], [3.722, 2.006, 21.938], [6.407, 8.146, 20.775], [8.742, 5.316, 24.093], [1.724, 0.614, 21.175], [8.741, 1.816, 24.092], [0.909, 7.061, 25.187], [7.627, 7.068, 23.797], [6.15, 0.068, 25.18], [4.858, 8.818, 25.544], [3.596, 0.071, 21.151], [0.91, 3.56, 25.187], [2.371, 0.06, 23.787], [4.899, 3.563, 23.592], [10.029, 0.484, 19.552], [0.96, 6.048, 20.951], [6.725, 2.455, 21.705], [6.151, 3.567, 25.18], [8.381, 4.401, 19.38], [5.391, 0.602, 20.24], [7.298, 5.318, 25.61], [4.997, 7.422, 14.63], [2.373, 3.563, 23.79], [10.114, 8.816, 25.564], [10.229, 6.077, 17.412], [7.454, 7.917, 13.779], [2.06, 1.81, 25.605], [6.066, 5.299, 21.518], [6.151, 7.068, 25.177], [3.449, 5.057, 21.856], [0.992, 7.437, 18.181], [2.045, 7.423, 19.777], [5.008, 6.936, 21.458], [9.83, 1.836, 17.408], [3.49, 1.813, 24.073], [7.301, 1.819, 25.615], [7.623, 0.07, 23.798], [1.851, 4.206, 20.694], [7.298, 8.819, 25.611], [3.489, 5.315, 24.072], [7.211, 0.541, 21.15], [2.37, 7.063, 23.785], [8.741, 8.819, 24.091], [8.897, 8.93, 21.983], [3.58, 6.437, 16.758], [4.799, 3.466, 19.506], [4.898, 0.066, 23.592], [10.118, 1.81, 25.561], [10.149, 0.056, 23.606], [9.75, 7.096, 21.413], [4.316, 5.225, 18.371], [5.454, 8.148, 12.111], [7.725, 1.774, 19.593], [3.301, 4.096, 14.398], [6.825, 3.414, 17.52], [2.415, 5.232, 19.115], [3.561, 9.106, 16.433], [3.044, 9.484, 19.352], [10.152, 7.99, 13.646], [9.425, 9.587, 17.34], [7.074, 3.58, 12.284], [0.178, 6.276, 15.552], [8.604, 9.917, 12.59], [7.287, 0.666, 17.436], [5.594, 9.868, 14.134], [8.355, 5.631, 17.08], [2.165, 7.62, 14.561], [8.911, 0.466, 18.125], [4.26, 3.853, 16.875], [7.918, 9.828, 19.579], [6.819, 2.732, 10.859], [7.419, 8.148, 19.324], [1.922, 2.659, 18.975], [8.675, 0.994, 13.448], [1.017, 2.632, 17.592], [3.563, 7.61, 15.604], [4.276, 0.97, 17.761], [3.103, 10.249, 17.77], [3.6, 3.041, 15.533], [8.921, 7.176, 19.495], [6.216, 5.743, 18.583]]}, "structure_after_r2SCAN": {"cell_angstrom": [10.5, 10.5, 31.0], "elements": "Si O O O O O Si O O O O O Si Si O Si O O O Si O O O Si O Si Si Si O O Si Si O Si Si Si O O O Si Si O Si O O Si O O O O O Si O Si O O O O Si O Si O Si O O O O O O O O O O O O O O O Hf Hf O O O O O Hf Hf Hf Hf O O O O O O O Hf O Hf Hf O Hf O Hf Hf O O O O O Hf O O O O O O Hf O O O Hf O O Hf Hf O Hf O O Hf O Hf Hf O Hf O O O O O O Hf Hf O O O O O O O O O Tc O O O O O O Tc O O O V O V V V O V V O O", "tags": "110111110011111110000100100001110110001000001000001010101010001011100111111222121221212111212211212222212221112112122112121111122212212211122211111111111111111111111111111111", "positions_angstrom": [[0.729, 1.796, 11.678], [1.289, 3.286, 11.93], [5.498, 1.942, 7.954], [8.81, 7.346, 11.548], [8.808, 0.595, 14.931], [3.702, 7.263, 10.35], [2.441, 6.604, 9.611], [6.742, 7.739, 17.958], [8.62, 5.064, 6.855], [3.021, 6.167, 8.161], [10.407, 1.26, 12.956], [9.956, 4.968, 11.07], [4.818, 8.362, 10.683], [5.407, 0.794, 13.748], [8.571, 2.946, 13.023], [8.808, 8.203, 12.933], [0.418, 3.823, 17.44], [2.45, 4.68, 5.952], [6.457, 4.384, 8.183], [3.416, 8.642, 6.416], [3.221, 0.674, 7.594], [8.289, 5.955, 9.347], [1.993, 8.897, 7.212], [6.089, 3.212, 7.132], [5.718, 3.715, 13.237], [8.752, 9.887, 7.477], [2.376, 6.126, 6.646], [6.188, 8.374, 7.966], [5.011, 3.895, 6.129], [3.877, 1.72, 10.071], [0.953, 4.835, 11.663], [3.528, 0.682, 11.255], [9.232, 0.253, 6.177], [8.658, 5.886, 10.893], [7.43, 4.331, 18.266], [0.744, 7.982, 7.738], [3.233, 3.182, 7.947], [9.786, 8.64, 7.649], [1.146, 7.563, 9.28], [7.53, 5.58, 7.97], [8.826, 3.444, 6.756], [0.48, 1.343, 7.795], [0.002, 1.269, 6.235], [3.533, 9.895, 5.385], [1.977, 5.386, 10.548], [3.462, 3.5, 6.348], [7.404, 2.807, 6.284], [4.726, 8.61, 7.349], [8.807, 0.345, 8.796], [3.287, 2.171, 5.441], [6.839, 1.332, 13.184], [3.953, 1.818, 8.496], [1.937, 0.742, 11.474], [2.821, 0.724, 5.988], [1.964, 2.092, 16.087], [9.991, 2.781, 5.828], [4.303, 1.059, 12.597], [9.069, 2.975, 8.298], [5.928, 8.206, 13.631], [6.768, 6.92, 7.548], [9.789, 1.638, 8.855], [0.836, 6.633, 6.808], [0.692, 6.702, 14.225], [7.237, 9.408, 7.303], [4.0, 9.738, 10.759], [10.294, 1.835, 10.356], [1.022, 5.69, 13.021], [3.229, 7.18, 5.734], [1.272, 0.677, 5.474], [7.445, 5.119, 11.707], [4.823, 1.535, 15.061], [6.006, 8.467, 9.576], [0.132, 2.825, 20.888], [0.691, 8.003, 20.976], [8.932, 0.87, 21.985], [10.081, 4.729, 25.641], [2.024, 4.734, 25.68], [7.592, 2.986, 23.872], [5.914, 1.463, 18.628], [0.876, -0.521, 25.261], [4.028, 6.455, 19.798], [10.118, 2.978, 23.683], [2.025, 8.228, 25.68], [8.841, 4.781, 22.042], [4.826, 4.74, 25.622], [10.445, 9.852, 21.521], [3.456, 8.233, 24.146], [5.046, 3.044, 21.62], [8.718, 2.936, 21.158], [3.645, 8.161, 21.995], [4.827, 1.24, 25.624], [1.601, -0.016, 17.527], [10.118, 6.48, 23.684], [4.867, 6.485, 23.663], [3.738, 1.41, 22.019], [6.363, 7.723, 20.89], [8.709, 4.736, 24.168], [1.694, 0.052, 21.257], [8.708, 1.236, 24.168], [0.876, 6.481, 25.262], [7.594, 6.488, 23.872], [6.117, -0.512, 25.255], [4.826, 8.238, 25.62], [3.572, -0.476, 21.224], [0.878, 2.98, 25.262], [2.338, -0.52, 23.862], [4.866, 2.984, 23.667], [10.034, -0.026, 19.605], [0.925, 5.526, 20.935], [6.704, 1.943, 21.669], [6.118, 2.987, 25.255], [8.392, 3.854, 19.472], [5.374, 0.071, 20.29], [7.266, 4.738, 25.685], [5.017, 7.248, 14.595], [2.34, 2.984, 23.865], [10.081, 8.236, 25.64], [10.179, 5.663, 17.353], [7.488, 7.803, 13.805], [2.028, 1.23, 25.68], [5.994, 4.785, 21.633], [6.118, 6.488, 25.252], [3.359, 4.443, 21.903], [0.948, 6.961, 18.186], [2.002, 6.934, 19.782], [5.006, 6.46, 21.536], [9.801, 1.421, 17.458], [3.457, 1.233, 24.148], [7.268, 1.24, 25.69], [7.59, -0.51, 23.874], [1.832, 3.722, 20.646], [7.266, 8.239, 25.686], [3.456, 4.735, 24.148], [7.179, -0.023, 21.227], [2.338, 6.483, 23.861], [8.708, 8.239, 24.166], [8.875, 8.358, 22.056], [3.752, 6.194, 16.84], [4.696, 2.999, 19.582], [4.865, -0.514, 23.667], [10.086, 1.23, 25.636], [10.116, -0.524, 23.681], [9.728, 6.538, 21.484], [4.35, 4.781, 18.462], [5.511, 7.989, 12.087], [7.767, 1.215, 19.656], [3.216, 3.75, 14.352], [6.677, 3.008, 17.685], [2.412, 4.802, 19.081], [3.575, 8.832, 16.431], [3.018, 9.017, 19.366], [10.194, 7.88, 13.712], [9.33, 9.157, 17.403], [7.054, 3.421, 12.273], [0.021, 5.996, 15.491], [8.663, 9.785, 12.592], [7.25, 0.255, 17.498], [5.604, 9.722, 14.07], [8.308, 5.127, 17.177], [2.155, 7.285, 14.699], [8.893, 0.054, 18.211], [4.141, 3.61, 16.84], [7.915, 9.313, 19.664], [6.677, 2.6, 10.862], [7.378, 7.638, 19.405], [1.835, 2.251, 18.931], [8.719, 0.888, 13.402], [0.982, 2.212, 17.521], [3.623, 7.317, 15.651], [4.203, 0.616, 17.851], [3.063, 9.864, 17.822], [3.554, 2.736, 15.517], [8.869, 6.67, 19.577], [6.252, 5.327, 18.807]]}, "run_times": ["melt and quench of 2 cells with the learned potential PET-MAD, 64 runs (174 atoms): 2,580 to 5,944 s each on 4 vCPUs (AMD EPYC, Intel Xeon).", "r²SCAN relaxation, 127 runs (174 atoms): 127 to 1,290 s each on 16 vCPUs (AMD EPYC, Intel Xeon).", "HSE06 single point, 4 runs (174 atoms): 1,443 to 2,003 s each on 16 vCPUs (Intel Xeon)."]}